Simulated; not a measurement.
{"formula": "MgBeS2", "space_group": "I-42d", "property": "point defect", "of": {"defect": "F on S's site"}, "method": {"name": "HSE06 supercell at one k-point, with the atoms held where r²SCAN left them after a search in PBEsol, and corrected for its size", "program": "VASP 6.6.1, with our DFT code for the band gap and the permittivities, and pydefect 0.10.1 for the correction", "known_error": "Twenty donors' levels were 0.13 eV from measured ones on average, but the eight deeper than 0.1 eV were 0.3 off and the worst 1.2."}, "notes": ["Charges from +1 to −1 were calculated, in a supercell of 48 atoms whose images lie 9.9 Å apart. There, at one mean-value k-point, away from Γ, VASP relaxed nine defect structures with PBEsol, and then, with r²SCAN, the best at each charge that the defect held. A relaxation stops, often at its first step in the second functional, once it is predicted to gain under 4 meV more in the first or 8 meV in the second, and that gain is counted. One that runs out of steps may have up to 50 meV left. The size correction (after Kumagai and Oba) uses a static permittivity of 7.1 to 7.4 by axis.", "Only the nearest neighbours are listed, so longer bonds may be left out.", "The remaining notes are on the crystal's structure and ground state.", "The gap in r²SCAN is typically 20 to 30% too narrow, by our tests."], "caution": "Some of these results are doubtful; see the notes after them.", "structure": {"cell": {"a": 5.361, "c": 10.105}, "sites": [["Mg", "4a", 0, 0, 0], ["Be", "4b", 0, 0, 0.5], ["S", "8d", 0.2986, 0.25, 0.125]], "relaxed_in": "r²SCAN", "starting_structure": "a calculated one from the Alexandria database"}, "values": {"host_band_gap_eV": 4.18, "stable_charges": null, "transition_levels": [{"charges": "+1/-1", "above_valence_band_eV": null, "below_conduction_band_eV": null}]}, "ground_state": {"method": "r²SCAN", "program": "our DFT code", "energy_above_hull_meV_per_atom": 63, "magnetic_order": "none"}, "notes_on_the_results": {"notes": ["VASP then ran HSE06 on four of the defect's structures and on the perfect cell, with the atoms held. Those are the states that were stable in r²SCAN or might become so, and the hybrid hasn't tested any other charge. The valence-band top is the perfect cell's highest level, moved by r²SCAN's step from its k-point to the true top, and the gap of 4.2 eV is HSE06's by our DFT code.", "As the Fermi level rises through the gap, the defect's charge seems to go from +1 to −1. (+1/−1) isn't settled: at a charge of 0, the study in r²SCAN, with self-interaction taken out, traps its electron, and the hybrid binds it less than that study does, and by under 0.6 eV if at all, on a structure from that study. Whatever that state's energy, the charges +1 and −1 cross 3.75 eV above the valence-band top and 0.44 eV below the conduction-band bottom, so the donor level is at least that deep. The charge of −1 may not be stable at all, since the state at a charge of 0 may lie lower.", "Counting from the valence-band top, the study from r²SCAN's energies, in the same gap, has (+1/0) at 3.46 eV; (0/−1) unsettled at 4.13 eV. That study's energy at a charge of 0 isn't plain r²SCAN's, whose self-interaction tends to spread a carrier. The trapped electron's energy is taken from its orbital, as calculated in the same structure without that carrier. Not all of that study's levels are settled.", "At a charge of +1, it has 2 Mg at 1.91 Å, where S had 2 Be at 2.13 Å and 2 Mg at 2.44 Å (of which 2 Be are now 3.03 to 3.09 Å away), and lies 0.7 Å off the site. At a charge of −1, it has 1 Be at 1.57 Å and 2 Mg at 2.07 to 2.34 Å, where S had 2 Be at 2.13 Å and 2 Mg at 2.44 Å (of which 1 Be is now 3.10 Å away), and lies 1.1 Å off the site.", "With self-interaction taken out, the study in r²SCAN traps an electron 0.73 eV from the conduction-band bottom, at a charge of 0. Methods can differ by half an eV or more on such a carrier, even on one structure.", "These further numbers aren't settled. A state at a charge of 0 isn't counted, since a carrier is bound less than in r²SCAN with its self-interaction taken out. If it is counted, then by HSE06's own states, at +1, 0 and −1, the metastable (+1/0) lies 0.41 eV below the conduction-band bottom.", "HSE06 often makes so wide a gap too narrow, by a few tenths of an eV or, in the widest, by over 2 eV, so levels may lie further from one edge or both than is given, and one just inside the true gap may be missed."]}, "run_times": {"this_property": ["Our DFT code, r²SCAN single point (8 atoms, 75 k-points): 3 s on 4 vCPUs (Intel Xeon 6975P-C).", "Our DFT code, HSE06 single point (8 atoms, 32 k-points): 5 s on 16 vCPUs (AMD EPYC).", "Our DFT code, r²SCAN single point with band energies (8 atoms, 147 k-points, bands at 4 k-points): 3 s on 4 vCPUs (Intel Xeon 6975P-C).", "Our DFT code, r²SCAN DFPT Γ-point phonons, permittivity and Born charges with their ground state (8 atoms, 75 k-points, further k-points of its own for the field's response): 24 s on 4 vCPUs (AMD EPYC).", "pydefect, finite-size charge corrections, 16 runs: 2 to 3 s each on 4 vCPUs (AMD EPYC), summing to 38 s.", "Its runs, timed or not, include those on the perfect crystal, and the semilocal search for the defect's structures."]}}